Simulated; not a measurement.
{"formula": "Zr6CuP2", "space_group": "P-62m", "property": "orbital make-up of the electronic states", "method": {"name": "r²SCAN, with Löwdin's projections of the states", "program": "our DFT code", "known_error": "In our tests on 61 crystals, our DFT code and VASP agreed within 0.05 eV on a centre and 1 point on a share nine times in ten, but another choice of orbitals often changes a share by 10 to 60% of itself, and typically moves a centre by 0.1 eV, or by 0.3 for an early metal's d and 0.7 for a metal's p."}, "notes": ["Our DFT code projects the states on free atoms' orbitals, made orthogonal by Löwdin's method, and our own script averages over energy, so counts and shares are approximate.", "A shell's centre is the mean energy of the middle 80% of its filled states, over all its element's atoms, and its marks are the means around their 10% and 90% points. Its count includes its share of the bonds, so a formally empty shell has one too.", "Energies are from the Fermi level, and states are counted down to −12 eV, or −17 for Zr 4d and P 3p. A shell may have gaps between its marks, so its centre is a mean and needn't be a level. Weight in a distant band can pull a mark far out, and the centre too.", "Densities of states are of both spins, and are converged to about 5%, except beside narrow peaks and in dips. Those at the Fermi level are averaged over about 0.1 eV, so beside a steep edge they take in its tail.", "The rest of the states lies in shells that aren't named, such as most elements' outer s, or in no orbital, as between the atoms. Most metals' empty p shells aren't projected on, so their neighbours' counts and shares take in part of that weight."], "values": {"filled_shells": {"Zr 4d": {"electrons_per_atom": 3.1, "centre_eV": -1.7, "lower_mark_eV": -4.7, "upper_mark_eV": -0.3}, "Cu 3d": {"electrons_per_atom": 9.5, "centre_eV": -3.86, "lower_mark_eV": -4.2, "upper_mark_eV": -3.3}, "P 3p": {"electrons_per_atom": 3.8, "centre_eV": -3.82, "lower_mark_eV": -5.0, "upper_mark_eV": -1.9}}, "states_at_the_fermi_level_per_eV_per_atom": 0.9, "mean_states_per_eV_per_atom_in_ranges_from_the_fermi_level": {"−1.5 to 0 eV": 1.0, "−0.3 to 0 eV": 1.02, "0 to 0.3 eV": 0.68, "0 to 1.5 eV": 0.59}, "shares_at_the_fermi_level_percent": {"Zr 4d": 79, "P 3p": 4, "Cu 3d": 4, "the rest": 13}, "states_at_the_fermi_level_per_eV_per_atom_of_its_element": {"Zr 4d": 1.06, "Cu 3d": 0.3, "P 3p": 0.17}}, "structure": {"cell": {"a": 7.321, "c": 3.672}, "sites": [["Zr", "3f", 0.4155, 0, 0], ["Zr", "3g", 0.7446, 0, 0.5], ["Cu", "1a", 0, 0, 0], ["P", "2d", "1/3", "2/3", 0.5]], "relaxed_in": "r²SCAN", "starting_structure": "a calculated one from the Alexandria database"}, "ground_state": {"method": "r²SCAN", "program": "our DFT code", "energy_above_hull_meV_per_atom": 67, "magnetic_order": "none"}, "notes_on_the_results": {"notes": ["Within 1.5 eV of the Fermi level the density of states, per eV and atom and averaged over about 0.1 eV, is highest (1.30) at −0.95 eV. It stays above half of that from −1.23 to +0.18 eV. Within 1.5 eV of the Fermi level it is lowest (0.31) at +0.45 eV."]}, "run_times": {"this_property": ["Our DFT code, r²SCAN single point with density of states (9 atoms, 360 k-points, 2,178-point k-mesh for the density of states): 27 s on 16 vCPUs (AMD EPYC)."]}}